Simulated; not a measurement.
{"formula": "Rb2LiGaF6", "space_group": "R-3m", "property": "surface energy and band edges", "of": {"face": "(1 1 -2 0)", "termination": "2 F, with Rb2LiGaF2 at 1.33 Å beneath it as cut"}, "method": {"name": "r²SCAN on a slab, with HSE06 for the band edges that are marked so", "program": "dft", "known_error": "In our tests on ten faces, ionisation energies were on average 0.4 eV off in HSE06 and 0.8 in r²SCAN, and up to 1.1 and 1.7 too low (MgO), and seven faces' affinities 0.3 and 0.4 eV off on average, and up to 0.9 and 1.2; the surface energy is untested."}, "notes": ["The band edges are the crystal's own, and leave out the face's states in the gap.", "The cut parts a slightly buckled plane of atoms, and a face that ends in the whole plane can have very different values.", "The cut breaks 29.3 Rb–F (2.86 to 3.08 Å) and 4.2 Li–F (2.02 Å) bonds per nm², for the two new faces together.", "The slab is bare and stoichiometric. A learned potential (PET-OMat) chose its cut and starting positions, from which r²SCAN relaxed it, with its middle held. A reconstruction may have been missed.", "The remaining notes are on the crystal's structure and ground state.", "The gap of a halide in r²SCAN is typically 25 to 35% too narrow, by our tests."], "caution": "Some of these results are doubtful; see the notes after them.", "structure": {"cell": {"a": 5.839, "c": 28.397}, "sites": [["Rb", "6c", 0, 0, 0.1275], ["Rb", "6c", 0, 0, 0.2833], ["Li", "6c", 0, 0, 0.4039], ["Ga", "3a", 0, 0, 0], ["Ga", "3b", 0, 0, 0.5], ["F", "18h", 0.1481, 0.8519, 0.4593], ["F", "18h", 0.1559, 0.8441, 0.0381]], "relaxed_in": "r²SCAN", "starting_structure": "a measured one from the Crystallography Open Database", "slab": {"atoms": 120, "thickness_A": 17.5, "surface_cell": {"a": 10.05, "b": 10.11, "gamma": 109.6}}}, "values": {"surface_energy_J_per_m2": 0.4, "ionisation_energy_eV": 8.86, "electron_affinity_eV": 1.38, "ionisation_energy_hse06_eV": 10.0, "electron_affinity_hse06_eV": 1.1, "gap_at_face_eV": 6.95, "filled_surface_states_above_valence_top_eV": 0.52, "tensile_surface_stress_averaged_over_directions_N_per_m": 0.0, "outer_atoms_move_out_from_slab_middle_A": {"F": {"least": -0.29, "greatest": -0.11}}}, "ground_state": {"method": "r²SCAN", "program": "dft", "energy_above_hull_meV_per_atom": 0, "magnetic_order": "none"}, "notes_on_the_results": {"notes": ["The gap is wider than any in our tests, so the band edges may be off by more than in those."]}, "run_times": {"this_property": ["The learned potential PET-OMat, first guess at the structure, which DFT may not use (20 atoms): 14 s on 4 vCPUs (AMD EPYC).", "The learned potential PET-OMat, screening and relaxations of candidate slabs, 4 runs: from 91 s (at most 128 atoms, 1 face) to 12 min (at most 128 atoms, 14 faces) on 16 vCPUs, summing to 21 min.", "r²SCAN relaxation in a fixed cell, 2 runs (6 k-points, cell with vacuum): 4 s (60 atoms, 5 steps) and 5 s (100 atoms, 4 steps) on one H100 GPU.", "r²SCAN relaxation in a fixed cell, 4 runs (cell with vacuum): from 45 s (80 atoms, 6 k-points, 5 steps) to 91 s (120 atoms, 6 k-points, 5 steps) on 16 vCPUs (Intel Xeon), summing to 4.1 min.", "r²SCAN single point, 7 runs (cell with vacuum): from 29 s (60 atoms, 8 k-points) to 72 s (120 atoms, 8 k-points) on 16 vCPUs (Intel Xeon), summing to 5.3 min.", "r²SCAN single point, 4 runs: from 18 s (20 atoms, 36 k-points) to 54 s (60 atoms, 6 k-points, cell with vacuum) on 4 vCPUs, summing to 2.4 min.", "r²SCAN single point, 2 runs (8 k-points, cell with vacuum): 4 s (100 atoms) and 6 s (120 atoms) on one H100 GPU.", "r²SCAN single point with band energies, 3 runs (cell with vacuum): from 86 s (100 atoms, 8 k-points, bands at 18 k-points) to 3.6 min (120 atoms, 8 k-points, bands at 18 k-points) on 16 vCPUs (Intel Xeon), summing to 7.0 min.", "r²SCAN single point with band energies, 2 runs (20 atoms, bands at 1 k-point): 3 s (25 k-points) and 7 s (36 k-points) on 4 vCPUs.", "HSE06 single point, 4 runs: from 11 s (20 atoms, 25 k-points) to 2.8 min (80 atoms, 4 k-points, cell with vacuum) on 16 vCPUs, summing to 6.7 min.", "Together these used 12 vCPU-hours and 19 s of an H100.", "These runs were for 3 cuts of its faces together."]}}